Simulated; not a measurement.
{"formula": "TlFeCl3", "space_group": "C2/m", "property": "relaxed structure and formation energy", "method": {"name": "r²SCAN+U+rVV10 (U = 2.5 eV on Fe)", "program": "our DFT code", "known_error": "On oxides and halides with a U in our tests, it missed measured formation enthalpies by 0.03 eV per atom and volumes by 2% on average. Its competing phases and elements may have used any of our builds. Put on one zero, their energies agreed within 0.13 meV per atom in nine of ten, but about one magnetic run in fifty ended in another state."}, "notes": ["A learned potential took the relaxation's first steps, and DFT finished it. No distortion of lower symmetry was looked for, except any that an order of spins or orbitals brings, so the crystal may be unstable against one.", "The values with spin–orbit coupling rest on a further run, with no atom moved and the spins started along c. All the others leave it out. In our tests on six compounds, our DFT code and VASP differed by 0.01 eV per atom on average in the coupling's effect on the formation energy.", "The hull is built from a list of measured and predicted phases of these elements, in the same method. Most of those were relaxed by a learned potential and then loosely by DFT, which in a few left the potential's cell as it was.", "The energies of the metals with a U, and of O₂, F₂ and Cl₂, each have a shift that is fitted to measured formation enthalpies.", "A label such as Cl1 counts that element's sites, in the structure's order.", "The formation energy is relative to hcp Tl, Fe's fitted energy and Cl₂'s fitted energy.", "Its gap is called direct or indirect in the zone of the magnetic cell, which is twice as large as the crystal's primitive cell and folds its bands.", "In our tests on five chlorides and bromides, the gap in r²SCAN with a U was up to 1.5 eV too narrow.", "r²SCAN+U+rVV10 can choose the wrong magnetic order, or give one to a crystal that really has none."], "caution": "Some of these results are doubtful; see the notes after them.", "structure": {"cell": {"a": 12.257, "b": 9.582, "c": 4.681, "beta": 91.28}, "sites": [["Tl", "4i", 0.2108, 0, 0.2399], ["Fe", "4g", 0, 0.3216, 0], ["Cl", "4i", 0.3956, 0, 0.7609], ["Cl", "8j", 0.1274, 0.2083, 0.7443]], "relaxed_in": "r²SCAN+U+rVV10 (U = 2.5 eV on Fe)", "before_relaxation": {"source": "a calculated one from the Open Quantum Materials Database", "space_group": "P-1", "cell": {"a": 5.209, "b": 7.569, "c": 7.905, "alpha": 72.52, "beta": 86.97, "gamma": 87.44}, "sites": [["Tl", "2i", 0.2299, 0.184, 0.1372], ["Fe", "2i", 0.0029, 0.6308, 0.3376], ["Cl", "2i", 0.2208, 0.6408, 0.5788], ["Cl", "2i", 0.2413, 0.1042, 0.7582], ["Cl", "2i", 0.2511, 0.6192, 0.0958]]}}, "values": {"formation_energy_eV_per_atom": -1.154, "energy_above_hull_meV_per_atom": 77, "band_gap_eV": 3.01, "gap_is_direct": false, "least_direct_gap_eV": 3.02, "density_g_per_cm3": 4.43, "volume_Å3_per_atom": 27.48, "magnetic_order": "antiferromagnetic", "kind_of_order_is_decided_in_this_method": true, "net_moment_μB_per_formula_unit": 0.0, "formation_energy_with_spin_orbit_eV_per_atom": -1.115, "band_gap_with_spin_orbit_eV": 2.99, "dimensions_of_bonding": 3, "is_polar": false, "nearest_neighbours_Å": {"Fe–Cl": 2.27, "Tl–Cl": 3.21}, "neighbours": {"Tl": "8 Cl at 3.21 to 3.43 Å", "Fe": "4 Cl (2 at 2.27 and 2 at 2.40 Å) [FeCl₄, with angles of 89, 103, 118 and 123°]", "Cl1": "2 Fe at 2.40 Å (91° apart) and 2 Tl at 3.22 and 3.29 Å", "Cl2": "1 Fe at 2.27 Å and 3 Tl (1 at 3.21, 1 at 3.27 and 1 at 3.43 Å)"}, "shortest_distances_of_other_pairs_Å": {"Fe–Fe": 3.42}, "lowest_mixture_of_other_formulas": [{"formula": "FeCl2", "space_group": "C2/m", "share_of_atoms": 0.6, "formation_energy_eV_per_atom": -1.217, "structure_is_from": "the Materials Project"}, {"formula": "TlCl", "space_group": "Pm-3m", "share_of_atoms": 0.4, "formation_energy_eV_per_atom": -1.158, "structure_is_from": "the Materials Project"}], "energy_above_that_mixture_meV_per_atom": 40}, "repeats": [{"of": "relaxation and ground state", "report": ["VASP relaxed TlFeCl₃ again in r²SCAN+U+rVV10, from our DFT code's structure and magnetic order, with VASP's own PAW files. Our DFT code's values are in brackets.", "It has space group C2/m, with a = 12.241 Å (12.257 Å), b = 9.611 Å (9.582 Å), c = 4.679 Å (4.681 Å), β = 91.18° (91.28°), and no atom shifted by more than 0.011 Å within the cell.", "Formation energy: −1.104 eV per atom (−1.154).", "Volume: 27.52 Å³ per atom (27.48).", "Gap: 2.65 eV (3.01).", "Largest site moment: 3.50 μB (3.47).", "VASP's U acts within its atomic spheres, on other orbitals than our DFT code's, so the codes differ more than they would without a U. They differ most for high-spin Fe²⁺, which this crystal has: in our tests VASP's gap was then 0.4 to 0.5 eV smaller, and its formation energy about 0.2 eV per Fe higher. VASP's fitted energies for Fe and Cl were matched to our DFT code's results, so the formation energies agree partly by construction.", "The repeat ended in the magnetic order that it was started in.", "VASP can't search for the lowest filling of the d orbitals, so it was started from the one that our DFT code found, and kept that. Started from free atoms instead, it finds the same filling."], "run_times": {"this_calculation": ["The learned potential PET-OMat, finite-difference Hessian to precondition DFT's relaxation (20 atoms): 11 s on 4 vCPUs (AMD EPYC)."]}}], "notes_on_the_results": {"notes": ["The crystal's relaxation moved far from the starting structure.", "The crystal's relaxation began in space group P-1 with 10 atoms in the primitive cell, and ended within 0.03 Å of the higher symmetry of space group C2/m.", "Through its 8 Cl, Tl shares faces with 2 Tl, edges with 4 Tl and 2 Fe, and corners with 6 Fe. Through its 4 Cl, Fe shares edges with 2 Tl and 1 Fe, and corners with 6 Tl.", "The crystal lies 77 meV per atom above another structure of this formula, one built by analogy with a form of TlMnCl₃, in space group Pnma. That structure has a formation energy of −1.230 eV per atom and 24.0 Å³ per atom, and is listed with 20 atoms in its primitive cell. On its own mesh of k-points, that structure's gap is 3.1 eV in r²SCAN+U+rVV10 (a full calculation may find another magnetic order, and a gap that differs by about 1 eV).", "Occupations of the d shells' natural orbitals, out of 1 for each spin, with U = 2.5 eV on Fe: Fe, majority 1.00 × 3, 0.99 × 2 and minority 0.99, 0.11 × 2, 0.06, 0.05.", "The electrons with a U may settle in several states, and this is the lowest that a search found in this cell."]}, "run_times": {"relaxation_and_ground_state": ["The learned potential PET-OMat, first guess at the structure, which DFT may not use (10 atoms): 7 s on 4 vCPUs (Intel Xeon).", "Our DFT code, r²SCAN+U+rVV10 single point, 23 runs (spin-polarised): from 7 s (10 atoms, 36 k-points) to 16 s (20 atoms, 56 k-points, light settings) on 16 vCPUs, summing to 4.3 min.", "Our DFT code, r²SCAN+U+rVV10 single point, 6 runs: from 11 s (10 atoms, 36 k-points, light settings) to 24 s (10 atoms, 36 k-points, spin-polarised, light settings) on 4 vCPUs (AMD EPYC), summing to 1.8 min.", "Our DFT code, r²SCAN+U+rVV10 search for the lowest filling of the orbitals, 2 runs (spin-polarised, light settings): 67 s (20 atoms, 8 k-points) and 2.7 min (10 atoms, 12 k-points) on 4 vCPUs (AMD EPYC).", "Our DFT code, r²SCAN+U+rVV10 relaxation, 5 runs (spin-polarised): from 14 s (10 atoms, 36 k-points, 2 steps) to 40 s (20 atoms, 3×3×3 k-mesh, 7 steps) on 16 vCPUs (AMD EPYC), summing to 2.4 min.", "Our DFT code, r²SCAN+U+rVV10 single point with band energies, 3 runs (20 atoms, spin-polarised): from 12 s (18 k-points, bands at 15 k-points) to 41 s (64 k-points, bands at 93 k-points) on 16 vCPUs (AMD EPYC), summing to 93 s.", "Our DFT code, r²SCAN+U+rVV10+SOC single point with band energies (20 atoms, 18 k-points, bands at 15 k-points): 44 s on 16 vCPUs (AMD EPYC).", "Together these used 2.8 vCPU-hours."]}}